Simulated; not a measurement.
{"formula": "CdAs2", "space_group": "Pna2_1", "property": "phonon spectrum", "method": {"name": "harmonic phonons by finite displacements in r²SCAN+rVV10", "program": "The DFT code for the forces and phonopy 4.13 for the interpolation, with our own scripts for the force constants and sums", "known_error": "In our tests of r²SCAN on insulators without moments, the highest optical frequency at Γ, without any longitudinal shift, was typically 1.3% from the measured one (91 crystals) and the entropy at 298 K 1.2% (62), with nine in ten within about 6 and 4%, but one soft polar mode was 30% too low."}, "notes": ["The force constants are from frozen waves at 8 distinct wavevectors, on a superlattice that is at least 11 Å across.", "The LO–TO splitting is from Born charges and ε∞ found by perturbation theory with r²SCAN.", "The optical frequencies at Γ are without the shift of the longitudinal modes.", "The sums over the modes are given whether or not the crystal survives to each temperature, and leave out anharmonicity and thermal expansion.", "An instability between the calculated wavevectors could be missed, as could a weak one to a uniform strain.", "The Debye temperature is that of a Debye spectrum with the same mean frequency, and can lie far from the usual one, which rests on the sound waves.", "The dispersion's lines are in the reciprocal axes of the conventional cell, and run from Γ up to the wave that doubles the primitive cell. A point with * is interpolated, which is least sure for the lowest branches, and can make a real mode imaginary. At ζ = 0 the longitudinal modes have their shift for that direction.", "Wavevectors q are in the reciprocal axes of the conventional cell.", "The remaining notes are on the crystal's structure and ground state.", "The gap in r²SCAN+rVV10 is typically 20 to 30% too narrow, by our tests."], "caution": "The crystal's structure or ground state is in some doubt; see the notes after the results.", "values": {"has_imaginary_modes": false, "highest_frequency_cm-1": 266, "optical_frequencies_at_gamma_cm-1": [40, 42, 53, 57, 61, 62, 63, 64, 70, 75, 113, 121, 130, 137, 154, 172, 176, 184, 186, 191, 191, 198, 203, 216, 218, 239, 240, 252, 256, 256, 258, 264, 265], "highest_longitudinal_frequency_at_gamma_cm-1": 266, "frequencies_at_zone_boundary_cm-1": {"q = (1/2, 0, 0)": [28, 28, 31, 31, 57, 57, 58, 58, 65, 65, 67, 67, 72, 72, 132, 132, 150, 150, 174, 174, 186, 186, 190, 190, 202, 202, 217, 217, 239, 239, 254, 254, 258, 258, 264, 264], "q = (1/2, 1/2, 1/2)": [29, 29, 51, 51, 56, 56, 60, 60, 66, 66, 72, 72, 113, 113, 122, 122, 147, 147, 165, 165, 179, 179, 192, 192, 211, 211, 215, 215, 246, 246, 247, 247, 262, 262, 263, 263], "q = (1/2, 1/2, 0)": [39, 39, 43, 43, 58, 58, 60, 60, 67, 67, 80, 80, 110, 110, 115, 115, 146, 146, 172, 172, 179, 179, 198, 198, 204, 204, 212, 212, 240, 240, 249, 249, 258, 258, 264, 264], "q = (0, 1/2, 0)": [39, 39, 48, 48, 54, 54, 64, 64, 66, 66, 79, 79, 102, 102, 125, 125, 142, 142, 174, 174, 180, 180, 198, 198, 203, 203, 213, 213, 240, 240, 249, 249, 258, 258, 264, 264], "q = (1/2, 0, 1/2)": [42, 42, 42, 42, 58, 58, 58, 58, 72, 72, 72, 72, 113, 113, 113, 113, 154, 154, 154, 154, 188, 188, 188, 188, 211, 211, 211, 211, 242, 242, 242, 242, 263, 263, 263, 263], "q = (0, 0, 1/2)": [43, 43, 44, 44, 56, 56, 60, 60, 71, 71, 73, 73, 104, 104, 119, 119, 152, 152, 157, 157, 187, 187, 190, 190, 208, 208, 214, 214, 242, 242, 243, 243, 263, 263, 264, 264], "q = (0, 1/2, 1/2)": [45, 45, 48, 48, 56, 56, 59, 59, 64, 64, 71, 71, 117, 117, 118, 118, 144, 144, 167, 167, 179, 179, 194, 194, 211, 211, 215, 215, 244, 244, 248, 248, 262, 262, 263, 263]}, "dispersion_cm-1": {"(ζ, 0, 0)": {"ζ = 0": [0, 0, 0, 40, 43, 53, 57, 61, 62, 63, 64, 69, 75, 113, 121, 131, 137, 161, 172, 176, 184, 186, 191, 192, 198, 206, 216, 218, 239, 240, 252, 256, 256, 258, 265, 265], "ζ = 1/4*": [16, 16, 32, 37, 39, 56, 57, 61, 62, 63, 66, 68, 74, 94, 131, 133, 139, 158, 172, 175, 185, 186, 190, 191, 199, 205, 216, 218, 239, 240, 253, 256, 257, 258, 265, 265], "ζ = 1/2": [28, 28, 31, 31, 57, 57, 58, 58, 65, 65, 67, 67, 72, 72, 132, 132, 150, 150, 174, 174, 186, 186, 190, 190, 202, 202, 217, 217, 239, 239, 254, 254, 258, 258, 264, 264]}, "(0, ζ, 0)": {"ζ = 0": [0, 0, 0, 40, 43, 53, 57, 61, 62, 63, 64, 69, 75, 114, 121, 130, 145, 154, 172, 176, 184, 186, 191, 191, 198, 203, 216, 221, 239, 240, 252, 256, 256, 258, 264, 266], "ζ = 1/4*": [27, 30, 40, 50, 51, 52, 57, 62, 63, 67, 70, 71, 77, 117, 119, 130, 143, 148, 173, 176, 180, 183, 193, 198, 198, 205, 212, 219, 239, 240, 250, 253, 257, 258, 264, 265], "ζ = 1/2": [39, 39, 48, 48, 54, 54, 64, 64, 66, 66, 79, 79, 102, 102, 125, 125, 142, 142, 174, 174, 180, 180, 198, 198, 203, 203, 213, 213, 240, 240, 249, 249, 258, 258, 264, 264]}, "(0, 0, ζ)": {"ζ = 0": [0, 0, 0, 40, 43, 53, 57, 61, 61, 63, 64, 70, 76, 113, 121, 130, 137, 154, 175, 176, 186, 186, 191, 191, 198, 203, 217, 218, 239, 240, 252, 256, 257, 258, 264, 265], "ζ = 1/4*": [28, 31, 44, 49, 49, 52, 58, 60, 64, 64, 69, 70, 76, 118, 120, 128, 138, 150, 169, 170, 185, 186, 189, 196, 199, 207, 215, 217, 240, 240, 248, 250, 258, 259, 265, 266], "ζ = 1/2": [43, 43, 44, 44, 56, 56, 60, 60, 71, 71, 73, 73, 104, 104, 119, 119, 152, 152, 157, 157, 187, 187, 190, 190, 208, 208, 214, 214, 242, 242, 243, 243, 263, 263, 264, 264]}}, "density_of_states": {"bin_width_cm-1": 20, "percent_of_modes": [0, 5, 13, 16, 2, 4, 6, 5, 7, 10, 10, 1, 13, 8]}, "mean_frequency_cm-1": 149, "mean_frequency_by_element_cm-1": {"Cd": 100, "As": 174}, "debye_temperature_of_the_mean_frequency_K": 286, "widest_gap_cm-1": 18, "branch_groups": [{"branches": 28, "range_cm-1": [0, 221], "kinetic_energy_percent": {"As": 58, "Cd": 42}}, {"branches": 8, "range_cm-1": [239, 266], "kinetic_energy_percent": {"As": 97}}], "zero_point_energy_meV_per_atom": 27.7, "vibrational_free_energy_meV_per_atom": {"50 K": 27, "100 K": 21, "200 K": -3, "298 K": -38, "600 K": -188, "1000 K": -446}, "vibrational_entropy_J_per_K_mol_atoms": {"50 K": 6.4, "100 K": 15.5, "200 K": 29.3, "298 K": 38.5, "600 K": 55.4, "1000 K": 68.1}, "isochoric_heat_capacity_J_per_K_mol_atoms": {"50 K": 9.4, "100 K": 16.9, "200 K": 22.2, "298 K": 23.6, "600 K": 24.6, "1000 K": 24.8}, "isochoric_specific_heat_at_298_K_J_per_g_K": 0.27, "mean_on_site_force_constant_N_per_m": {"Cd": 88, "As": 159}, "rms_displacement_along_one_axis_at_298_K_Å": {"Cd": 0.128, "As": 0.109}, "rms_displacement_along_one_axis_at_0_K_Å": {"Cd": 0.046, "As": 0.044}, "rms_displacement_by_axis_at_298_K_Å": {"Cd": {"a": 0.125, "b": 0.129, "c": 0.131}, "As": {"a": 0.112, "b": 0.107, "c": 0.108}}}, "structure": {"cell": {"a": 10.315, "b": 5.673, "c": 5.546}, "sites": [["Cd", "4a", 0.1514, 0.1091, 0], ["As", "4a", 0.0061, 0.7428, 0.1541], ["As", "4a", 0.1292, 0.434, 0.3407]], "relaxed_in": "r²SCAN+rVV10", "starting_structure": "a calculated one from the Alexandria database"}, "ground_state": {"method": "r²SCAN+rVV10", "program": "dft", "energy_above_hull_meV_per_atom": 24, "magnetic_order": "none"}, "notes_on_the_results": {"notes": ["The zone's boundary is listed only where a wave doubles the cell. The softest mode there has 56% of its kinetic energy on As and 44% on Cd.", "The remaining notes are on the crystal's structure and ground state.", "The crystal lies 24 meV per atom above another structure of this formula, one from the Materials Project in space group I4_122."]}, "run_times": {"this_property": ["r²SCAN+rVV10 single point (12 atoms, 64 k-points): 24 s on 4 vCPUs (AMD EPYC).", "r²SCAN+rVV10 single point, 81 runs: from 13 s (12 atoms, 64 k-points) to 48 s (24 atoms, 32 k-points) on 16 vCPUs, summing to 33 min.", "r²SCAN DFPT permittivity and Born charges with their ground state (12 atoms, 64 k-points, further k-points of its own for the field's response): 57 s on 16 vCPUs (AMD EPYC).", "phonopy, phonon spectrum and thermal properties from given force constants (12 atoms): 3 s on 4 vCPUs (Intel Xeon).", "phonopy, phonon density of states from given force constants (12 atoms): 1 s on 4 vCPUs (Intel Xeon).", "phonopy, phonon dispersion from given force constants (12 atoms): 1 s on 4 vCPUs (Intel Xeon).", "Together these used 9.0 vCPU-hours."]}}